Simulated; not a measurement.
{"formula": "Ba2YbSeO6", "space_group": "Fm-3m", "property": "orbital make-up of the electronic states", "method": {"name": "r²SCAN, with Löwdin's projections of the states", "program": "our DFT code", "known_error": "In our tests on 61 crystals, our DFT code and VASP agreed within 0.05 eV on a centre and 1 point on a share nine times in ten, but another choice of orbitals often changes a share by 10 to 60% of itself, and typically moves a centre by 0.1 eV, or by 0.3 for an early metal's d and 0.7 for a metal's p."}, "notes": ["Our DFT code projects the states on free atoms' orbitals, made orthogonal by Löwdin's method, and our own script averages over energy, so counts and shares are approximate.", "A shell's centre is the mean energy of the middle 80% of its filled states, over all its element's atoms, and its marks are the means around their 10% and 90% points. Its count includes its share of the bonds, so a formally empty shell has one too.", "What a shell has below the lowest energy that is counted, as in the 2s bands of N, O and F, is left out, so its count can be short.", "Energies are from the valence-band top, and states are counted down to −12 eV, or −17 for Ba 5p. A shell may have gaps between its marks, so its centre is a mean and needn't be a level. Weight in a distant band can pull a mark far out, and the centre too.", "The shares of the highest filled and the lowest empty state are means over any states that are degenerate with them. Those within 0.3 eV can differ, since a flatter band nearby can outweigh that state.", "The rest of the states lies in shells that aren't named, such as most elements' outer s, or in no orbital, as between the atoms. Most metals' empty p shells aren't projected on, so their neighbours' counts and shares take in part of that weight.", "The empty d shell of Ba is projected on for the shares, and not for the counts.", "The d shells of Ba and Yb are wide enough to take in part of the neighbours' states, so their weight in the filled states can be too high.", "These states are calculated without spin–orbit coupling, which would split Ba 5p, Se 4p and Yb 4f, and could mix or swap the make-up of the band edges.", "The remaining notes are on the crystal's structure and ground state.", "r²SCAN binds trivalent Yb too weakly, by about 0.6 eV for each Yb atom beyond its usual error, and divalent YbCl₂ by 0.4, in our tests against measurement. It also puts Yb's filled 4f levels too high, which narrows the gap of a compound of divalent Yb or closes it.", "The ground state's band edges weren't searched for again with spin–orbit coupling, so its gap with that may be too wide. The ground state's two gaps alone don't show whether spin–orbit coupling has inverted the bands.", "Beside the open 4f shell of trivalent Ce, Eu or Yb, the gap in r²SCAN usually opens at the 4f levels, and was 4 to 8 times too narrow in our tests on five oxides.", "r²SCAN can choose the wrong magnetic order, or give one to a crystal that really has none."], "caution": "The crystal's structure or ground state is in some doubt; see the notes after the results.", "structure": {"cell": {"a": 8.272}, "sites": [["Ba", "8c", 0.25, 0.25, 0.25], ["Yb", "4a", 0, 0, 0], ["Se", "4b", 0.5, 0.5, 0.5], ["O", "24e", 0.2681, 0, 0]], "relaxed_in": "r²SCAN", "starting_structure": "a calculated one from the Alexandria database"}, "values": {"filled_shells": {"Ba 5p": {"electrons_per_atom": 5.9, "centre_eV": -12.19, "lower_mark_eV": -12.6, "upper_mark_eV": -11.0}, "Yb 5d": {"electrons_per_atom": 1.2, "centre_eV": -3.97, "lower_mark_eV": -6.8, "upper_mark_eV": -2.7}, "Yb 4f": {"electrons_per_atom": 13.2, "centre_eV": -1.59, "lower_mark_eV": -2.7, "upper_mark_eV": -0.8}, "Se 4p": {"electrons_per_atom": 1.7, "centre_eV": -7.11, "lower_mark_eV": -7.9, "upper_mark_eV": -6.4}, "O 2p": {"electrons_per_atom": 4.9, "centre_eV": -3.49, "lower_mark_eV": -6.4, "upper_mark_eV": -2.0}}, "shares_within_0.3_eV_of_the_valence_band_top_percent": {"O 2p": 46, "Yb 4f": 31, "Yb 5d": 3, "Ba 5d": 1, "the rest": 19}, "shares_within_0.3_eV_of_the_conduction_band_bottom_percent": {"Yb 4f": 72, "O 2p": 19, "Yb 5d": 1, "the rest": 7}, "shares_of_the_highest_filled_state_percent": {"O 2p": 61, "Yb 4f": 12, "Yb 5d": 2, "Ba 5d": 1, "the rest": 25}, "shares_of_the_lowest_empty_state_percent": {"Yb 4f": 91, "O 2p": 6, "Se 4p": 1, "Yb 5d": 1, "the rest": 2}}, "ground_state": {"method": "r²SCAN", "program": "our DFT code", "energy_above_hull_meV_per_atom": 101, "magnetic_order": "antiferromagnetic"}, "notes_on_the_results": {"notes": ["The highest energy at which Ba 5p holds most of the states is −11.70 eV, and the next band begins 3.60 eV above that.", "The remaining notes are on the crystal's structure and ground state.", "In its magnetic order, a distortion shifts atoms by up to 0.09 Å, which is averaged out in the structure that is given."]}, "run_times": {"this_property": ["Our DFT code, r²SCAN single point with density of states, with its SCF unconverged, 2 runs (40 atoms, 108 k-points, 600-point k-mesh for the density of states, spin-polarised): 8.9 to 19 min each on 16 vCPUs.", "Our DFT code, r²SCAN single point with density of states, 2 runs (40 atoms, 108 k-points, 600-point k-mesh for the density of states, spin-polarised): 32 to 52 min each on 32 vCPUs.", "Together these used 52 vCPU-hours.", "Of these, the runs added for the analysis of the shells (methods run: r²SCAN) used 33 vCPU-hours.", "Of these, the runs added for the analysis of the band edges (methods run: r²SCAN) used 19 vCPU-hours.", "A calculation may also rest on runs that weren't added for it."]}}